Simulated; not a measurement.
{"step": "Co(iPr-amd)2* → Co(CH3CH(CH2)NC(CH3)NCH(CH3)CH3)(iPr-amd)* + H*", "covered_by": "H*, 16 in the cell, or 10.2 a nm²", "abbreviations": {"iPr-amd": "N,N'-diisopropylacetamidinate, C8H17N2"}, "face": "CoSi(100)", "about": "Part of a network of reactions for the thermal atomic layer deposition of CoSi on itself. The slab was cut from the crystal at rev-vdW-DF2's lattice (a = 4.419 Å), and is 7.5 Å thick, with its lowest 50% of atoms held and Co and Si outermost. In rev-vdW-DF2 it had the lowest surface energy, by only 1 to 3%, of 29 endings of 6 low-index faces that aren't polar, each in its smallest cell, at chemical potentials midway between those of the film's equilibria with its two neighbouring solids. In rev-vdW-DF2's tests of this slab with Cl, CO and an adatom, a finer k-mesh than the energies' moved an energy of adsorption by up to 0.008 eV (0.5%), a wider cell (where the site was the same) by 0.005 eV (0.3%), and more held layers by 0.01 eV (0.7%), where the percentages are of those energies' mean size. The clean slab has no moment in rev-vdW-DF2, but r²SCAN+rVV10 has a magnetic state that is 20 meV an atom lower, which isn't used.", "method": "Plane-wave PAW DFT in our DFT code. rev-vdW-DF2 made the structures and vibrations, from starts that learned potentials proposed, and r²SCAN+rVV10, optB88-vdW and RPBE are single points on those structures. optB88-vdW is close kin to rev-vdW-DF2, so their agreement shows little. RPBE has no dispersion, so it binds large fragments too weakly, to the slab and to each other. A star marks what is adsorbed. Energies are electronic, with no zero-point energy unless they say so. PET-MAD ran with D3 dispersion. The slab is Co64Si64, with its lowest 64 atoms held, in a cell of 1.56 nm² by 27.5 Å, with a dipole correction. Its k-mesh is 2×2 shifted for structures and 2×2 shifted for energies, which are extrapolated from a Gaussian smearing of 0.2 eV. Each energy had a search for lower electronic states. rev-vdW-DF2's also tested for a magnet, and the other methods have spin only where it found one. In a bond or a structure the slab's atoms are marked (s) and the layer's (l), and z is from the slab's highest atom under the layer alone. Atoms count as bonded within 1.22 times the sum of their covalent radii plus 0.1 Å, and hollows of different stacking aren't told apart. Wavenumbers are with the slab held still, so by the reduced mass the stretch of a bond to one of its atoms is too low, by up to about half where that atom is much the lighter. The layer is held still too, so the stretch of a heavy atom's bond to one of its light atoms can be several times too low. The layer's copies are spectators, and whatever the equation names is added to them. Every structure has that same count, which stay whole on the slab but are arranged anew, and its energy is taken against the layer alone, as its own search arranged it, which needn't be the lowest way. What is added can squeeze the spectators into the rest of a small cell, which can cost more than on a wide face at this coverage. Only a metal atom that is added, bare or in a complex, may bond to spectators, and not if one of its ligands is their like. Any other bond to one counts as another species, and so as another step. Whether such a layer would form, or last at a process's temperature, isn't tested here. Each reactant and product is at its lowest found, in a cell of its own with the whole layer. But Co(iPr-amd)2* was sought by landing the free molecule, so a lower form may lie behind a barrier. A path may pass through such a form, and the values still count from the given one.", "the_layer_alone_in_rev-vdW-DF2": {"copies_by_their_bonds": {"H to 1 Co": 8, "H to 1 Co and 1 Si": 8}}, "search": "The learned potential PET-MAD began 18 scans and 40 guesses with the bonds half made, tried tops in 64 further arrangements of the spectators, and refined the lowest. A further search put DFT's top on the clean face among the spectators. Another search began from a low pose of Co(iPr-amd)2* that DFT had relaxed. DFT tried only the lowest few paths, and a lower one may exist. Moves between sites, of the spectators too, are taken to be faster than the step.", "known_errors": ["Against 15 barriers of small molecules on Ru, Rh, Ir and NiAl, derived from measurements (three are those of functionals that match molecular beams, one of them RPBE), the mean absolute error was 0.41 eV (46% of the mean size) in rev-vdW-DF2, 0.50 (55%) in r²SCAN+rVV10, 0.35 (39%) in optB88-vdW and 0.16 (18%) in RPBE. On average rev-vdW-DF2 put the 7 from the gas 0.56 eV (77%) too low, the 5 splittings on the surface 0.29 eV (31%) too low and the 3 recombinations 0.28 eV (22%) too high. In rev-vdW-DF2, 29 differences between them of over 0.2 eV (0.87 on average) were 58% off, and 86% had the right sign. So rev-vdW-DF2 missed our pass mark (0.2 eV and 25%, with differences under 50% off and 85% right in sign). RPBE met it. Trends between faces are barely tested. No measured case had a halogen, a precursor or a large ligand, or was on Mo or a silicide.", "In all 26 whole reactions that were checked against tabulated enthalpies (of metal halides, carbonyls and RuO₄), all four methods put the way from the gaseous precursor to the film too far uphill, by a mean 1.6 to 1.9 eV a molecule (47% to 57% of the mean size). Their spread doesn't show this error, and how it's shared among the steps is unknown.", "That check is of clean faces. Among spectators only two values were checked, water's binding among O on Ru and CO's barrier to burning among O on Rh (with 0.44 of a layer, against the measured 0.5), and the mean absolute error was 0.18 eV (20% of the mean size) in rev-vdW-DF2, 0.33 (37%) in r²SCAN+rVV10, 0.18 (21%) in optB88-vdW and 0.27 (30%) in RPBE. These are too few for a pass.", "A lower arrangement may exist. A fragment that is no step's reactant has seldom had such a start.", "Of 161 random states and tops on covered faces, a search twice as long from another seed found one lower by over 0.1 eV for 29 (18%), by 1.12 eV at most, and only a higher one for 25. It found one for 1 of the 2 that had none.", "In 14 random cases with no spin in the narrower cells, VASP's r²SCAN+rVV10 gave the saddles' heights over their two ends within 0.008 eV of this program's on average (1.0% of their mean size), and 0.04 eV at worst."], "outcome": "The top is a saddle that was converged on DFT's forces, with a negative curvature along its mode. DFT relaxations from its two sides gave the structures before and after it. Those could stop at 0.05 eV/Å, so either may be a shelf and no true minimum.", "top_above_the_reactants_eV": {"covered": {"rev-vdW-DF2": 0.77, "r²SCAN+rVV10": 0.71, "optB88-vdW": 0.93, "RPBE": 0.82, "range": "0.22 eV, 27% of their mean size (0.22 eV without RPBE)"}, "clean": {"rev-vdW-DF2": 0.52, "r²SCAN+rVV10": 0.49, "optB88-vdW": 0.62, "RPBE": 0.63}}, "top_above_the_free_molecule_eV": {"covered": {"rev-vdW-DF2": -1.61, "r²SCAN+rVV10": -1.1, "optB88-vdW": -1.46, "RPBE": 3.01, "range": "4.62 eV, 257% of their mean size (0.51 eV without RPBE)", "signs": "differ, but only by RPBE's"}, "clean": {"rev-vdW-DF2": -3.83, "r²SCAN+rVV10": -3.5, "optB88-vdW": -3.81, "RPBE": 0.37}}, "rise_of_the_top_from_the_clean_face_eV": {"rev-vdW-DF2": 2.22, "r²SCAN+rVV10": 2.39, "optB88-vdW": 2.35, "RPBE": 2.64, "range": "0.42 eV, 17% of their mean size (0.17 eV without RPBE)", "signs": "agree"}, "entrance": "PET-MAD pressed the molecule through the layer onto the slab and lifted it off in several ways, and DFT relaxed only the highest point of the lowest one or two, with the height of its centre held and springs that keep its bonds from stretching far, which can raise it. A point whose layer then moved by over 0.8 Å is passed over, so the easiest way in may be lower. It lay 3.2 Å from the slab, and at -1.06 eV against the free molecule in rev-vdW-DF2. So no clear barrier over the gas was seen, but the potential may hide one further in. The layer moved by up to 0.5 Å in that relaxation, so a point further in may lie higher.", "rates": {"about": "By transition-state theory, at kT/h over the highest in free energy of the top and the two sides, with no tunnelling, diffusion or count of equivalent paths. Where two fragments meet, a constant is per site, and is to be multiplied by both coverages. The adsorbate's atoms vibrate harmonically on a rigid slab, with imaginary modes and those under 50 cm⁻¹ raised to that, which understates the entropy of what is loosely bound. They leave out the layer's own vibrations and the entropy of its arrangements. The products apart have no energy here, so no rise to them is counted.", "°C": [200, 300, 400], "forward": {"rev-vdW-DF2_zero_point_change_to_the_top_eV": -0.14, "rev-vdW-DF2_prefactor_over_the_top_at_300_°C_per_s": "1.5e+12", "log10_rate_constant_per_s": {"rev-vdW-DF2": [5.4, 6.6, 7.5], "r²SCAN+rVV10": [6.0, 7.2, 7.9], "optB88-vdW": [3.7, 5.2, 6.3], "RPBE": [4.9, 6.2, 7.1], "range": [2.3, 2.0, 1.6], "range_without_RPBE": [2.3, 2.0, 1.6]}}, "from_the_gas": {"about": "Of an ideal gas that is trapped at every collision, and then either leaves or takes this step, on 15 sites a nm². It assumes a free way to where the path begins, which may be a ready hole in the layer, so the real chance may be orders of magnitude lower.", "collisions_per_site_and_s_at_10_Pa": [4400.0, 4000.0, 3700.0], "log10_chance_per_collision_if_the_way_in_is_free": {"rev-vdW-DF2": [0.0, 0.0, -0.1], "r²SCAN+rVV10": [-0.2, -1.8, -3.2], "optB88-vdW": [0.0, 0.0, -0.6], "RPBE": [-43.6, -38.0, -34.0], "range": [43.6, 38.0, 33.9], "range_without_RPBE": [0.2, 1.8, 3.1]}}}, "in_rev-vdW-DF2": {"apart": {"Co(iPr-amd)2*": "Co to 3 Co and 2 Si; N to 1 Si (×2); N to 1 Co (×2)", "H*": "H to 1 Co"}, "along_the_path": {"before": {"eV_against_the_top_on_the_structures_mesh": -0.7, "parting_C41–H42_Å": 1.12, "bonded": "Co to 3 Co and 2 Si; N to 1 Si (×2); N to 1 Co (×2)"}, "top": {"eV_against_the_top_on_the_structures_mesh": 0.0, "parting_C41–H42_Å": 1.65, "bonded": "Co to 3 Co and 2 Si; N to 1 Si (×2); N to 1 Co (×2); C to 1 Co; H to 1 Co"}, "after": {"eV_against_the_top_on_the_structures_mesh": -0.09, "parting_C41–H42_Å": 2.12, "bonded": "Co to 3 Co and 2 Si; N to 1 Si (×2); N to 1 Co (×2); C to 1 Co; H to 1 Co and 1 Si"}}, "at_the_top": {"bonds_to_the_slab_Å": {"Co1–Si(s)": [2.22, 2.33], "Co1–Co(s)": [2.48, 2.58, 2.79], "N7–Si(s)": [1.88], "N18–Co(s)": [2.04], "N34–Si(s)": [2.0], "C41–Co(s)": [2.12], "H42–Co(s)": [1.49], "N45–Co(s)": [2.03]}, "own_bonds_Å": {"C2–C6": 1.51, "C6–N7": 1.33, "N7–C8": 1.49, "C8–C10": 1.54, "C8–C14": 1.53, "Co1–N18": 2.08, "C6–N18": 1.38, "N18–C19": 1.51, "C19–C21": 1.51, "C19–C25": 1.53, "C29–C33": 1.51, "Co1–N34": 2.04, "C33–N34": 1.39, "N34–C35": 1.5, "C35–C37": 1.54, "C35–C41": 1.53, "C33–N45": 1.31, "N45–C46": 1.49, "C46–C48": 1.53, "C46–C52": 1.54}, "bader_charge_e": -1.36, "bader_charges_e": {"Co1": 0.2, "C2": 0.02, "C6": 0.94, "N7": -1.36, "C8": 0.32, "C10": 0.01, "C14": 0.02, "N18": -1.04, "C19": 0.31, "C21": 0.0, "C25": 0.01, "C29": 0.03, "C33": 0.95, "N34": -1.27, "C35": 0.31, "C37": 0.02, "C41": -0.14, "N45": -1.09, "C46": 0.32, "C48": 0.02, "C52": 0.02}, "work_function_eV": {"the_layer_alone": 4.95, "with_it": 3.17}, "moment_of_the_cell_μB": 1.29, "wavenumbers_cm-1": "686i 74 78 80 91 93 103 114 123 129 141 143 153 163 170 172 184 185 188 192 200 205 212 219 225 237 248 258 261 264 276 286 301 303 323 331 344 358 360 408 409 411 420 427 433 454 485 488 503 504 550 564 579 580 678 684 756 775 786 791 805 857 865 884 899 905 912 918 936 938 942 971 987 987 996 1006 1016 1020 1057 1078 1090 1092 1096 1118 1122 1126 1138 1146 1151 1176 1194 1253 1281 1290 1293 1296 1312 1332 1340 1342 1346 1349 1352 1353 1354 1361 1367 1369 1371 1388 1402 1413 1417 1419 1422 1425 1428 1432 1433 1435 1436 1440 1444 1447 1455 1457 1464 1467 1470 1497 1516 2024 2863 2922 2927 2932 2937 2941 2942 2947 2949 2954 2957 2969 2969 2970 2977 2988 3005 3006 3007 3007 3008 3013 3014 3017 3018 3024 3035 3036 3041 3042 3042 3131 3142", "to_the_nearest_spectators_Å": ["H36–H(l) 1.81", "H26–H(l) 2.10", "H9–H(l) 2.11"], "structure_Å": "Co1 0.00 0.00 1.19; C2 -1.19 -2.00 4.21; H3 -0.56 -1.15 4.52; H4 -2.14 -1.92 4.75; H5 -0.70 -2.91 4.52; C6 -1.39 -1.96 2.71; N7 -1.24 -3.07 2.00; C8 -1.09 -4.41 2.63; H9 -1.04 -5.08 1.76; C10 0.21 -4.65 3.43; H11 0.04 -4.68 4.52; H12 0.98 -3.90 3.20; H13 0.63 -5.63 3.15; C14 -2.34 -4.81 3.40; H15 -2.29 -5.89 3.63; H16 -3.24 -4.64 2.80; H17 -2.45 -4.27 4.36; N18 -1.72 -0.77 2.09; C19 -2.37 0.18 3.06; H20 -1.80 0.14 4.00; C21 -2.30 1.63 2.63; H22 -1.25 1.90 2.40; H23 -2.91 1.86 1.75; H24 -2.64 2.27 3.46; C25 -3.81 -0.26 3.37; H26 -4.47 -0.13 2.51; H27 -3.86 -1.32 3.67; H28 -4.21 0.35 4.19; C29 2.04 1.39 4.23; H30 3.12 1.26 4.42; H31 1.51 0.57 4.71; H32 1.73 2.32 4.70; C33 1.75 1.39 2.75; N34 1.84 0.18 2.07; C35 2.67 -0.98 2.53; H36 2.28 -1.81 1.92; C37 2.57 -1.50 3.97; H38 1.53 -1.57 4.32; H39 2.98 -2.53 3.96; H40 3.16 -0.93 4.69; C41 4.13 -0.73 2.12; H42 4.99 0.07 0.97; H43 4.77 -1.55 2.50; H44 4.47 0.18 2.65; N45 1.37 2.47 2.10; C46 1.30 3.81 2.74; H47 1.19 4.48 1.88; C48 0.05 4.00 3.61; H49 -0.07 3.23 4.38; H50 -0.86 4.01 2.99; H51 0.11 4.98 4.12; C52 2.59 4.26 3.47; H53 2.57 4.06 4.55; H54 3.48 3.78 3.03; H55 2.71 5.34 3.34; Co(s) 0.45 -1.41 -0.92; Si(s) -0.60 0.83 -0.77; Si(s) 2.04 0.16 0.08; Co(s) -2.09 -0.76 0.08; Co(s) 1.02 2.36 0.10; Si(s) -1.03 -2.91 0.13; Co(s) 4.23 -0.78 0.00; H(l) 1.28 -3.10 1.13; H(l) -5.10 1.29 1.09; H(l) -2.59 -6.42 1.27"}}, "notes": ["Each method takes the free molecule at its own lowest spin, with 1 unpaired electron in rev-vdW-DF2, but 3 in r²SCAN+rVV10 and 3 in RPBE. On the surface they all began from rev-vdW-DF2's spin, so one that favours another may bind it too weakly, by up to several tenths of an eV.", "In RPBE the reactant lies above the free molecule at this structure, so barriers and rates from that state mean little there."], "doubts": ["Some of these results are doubtful; see the notes after them."], "notes_on_the_results": {"doubts": ["Co(iPr-amd)2* has a moment, but r²SCAN+rVV10 would make the whole slab a magnet. So that method ran without spin, and its energy includes rev-vdW-DF2's change with spin, of -0.07 eV.", "Co(iPr-amd)2* on the clean face has a moment, but r²SCAN+rVV10 would make the whole slab a magnet. So that method ran without spin, and its energy includes rev-vdW-DF2's change with spin, of -0.08 eV.", "The top has a moment, but r²SCAN+rVV10 would make the whole slab a magnet. So that method ran without spin, and its energy includes rev-vdW-DF2's change with spin, of -0.08 eV.", "The clean face's top has a moment, but r²SCAN+rVV10 would make the whole slab a magnet. So that method ran without spin, and its energy includes rev-vdW-DF2's change with spin, of -0.06 eV."]}, "run_times": ["a search for a fragment's layers with the learned potential PET-MAD (165 atoms): 6,448 s on 16 vCPUs (Intel Xeon).", "anneals by molecular dynamics, and relaxations with a learned potential, and not DFT (144 atoms): 47 s on one shared H100.", "relaxations with a learned potential, and not DFT (144 atoms): 1 s on one shared H100.", "rev-vdW-DF2 relaxation of a slab in our DFT code, 4 runs (144 atoms): 123 to 362 s each on 16 vCPUs (AMD EPYC, Intel Xeon).", "rev-vdW-DF2 single point on a slab in our DFT code, with a search for lower electronic states, 5 runs (144 to 199 atoms): 45 to 6,239 s each on 16 vCPUs (AMD EPYC, Intel Xeon).", "a search for a fragment's poses with the learned potential PET-MAD (183 atoms): 3,096 s on 16 vCPUs (AMD EPYC).", "a search for a step's saddles with the learned potential PET-MAD, 4 runs (183 to 199 atoms): 1,482 to 5,257 s each on 16 vCPUs (AMD EPYC, Intel Xeon).", "a search for a fragment's poses among spectators with the learned potential PET-MAD (199 atoms): 2,786 s on 16 vCPUs (AMD EPYC).", "rev-vdW-DF2 search for a saddle and its ends in our DFT code, with the learned potential PET-MAD choosing the steps, 2 runs (199 atoms): 1,983 to 4,116 s each on 16 vCPUs (AMD EPYC, Intel Xeon).", "r²SCAN+rVV10 single point on a slab in our DFT code, with a search for lower electronic states, 2 runs (144 to 199 atoms): 218 to 905 s each on 16 vCPUs (AMD EPYC, Intel Xeon).", "optB88-vdW single point on a slab in our DFT code, with a search for lower electronic states, 2 runs (144 to 199 atoms): 55 to 2,986 s each on 16 vCPUs (AMD EPYC, Intel Xeon).", "RPBE single point on a slab in our DFT code, with a search for lower electronic states, 2 runs (144 to 199 atoms): 41 to 1,010 s each on 16 vCPUs (AMD EPYC, Intel Xeon).", "rev-vdW-DF2 force constants of an adsorbate by finite differences in our DFT code, 10 runs (199 atoms): 1,663 to 6,811 s each on 16 vCPUs (AMD EPYC, Intel Xeon)."]}